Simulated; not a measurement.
{"formula": "NaCu2AuCl8", "space_group": "P2/m", "property": "effective masses", "method": {"name": "r²SCAN+rVV10 without spin–orbit coupling or phonons, as the bare bands' conductivity masses, averaged over each edge's carriers at 300 K", "program": "The DFT code and BoltzTraP2 26.3.1"}, "notes": ["A carrier's mass is the harmonic mean over directions.", "The distance to the next band is the least at one k-point, among the states within 0.1 eV of the edge.", "Spin–orbit coupling on its heavy atoms can change the masses markedly.", "The moments are held in their order, which a real crystal may have lost at 300 K. Another order, even of nearly the same energy, can halve or double a heavy mass.", "Values are capped at 50 mₑ. A heavier mass is only rough, and the interpolation's noise can make it far too light.", "The remaining notes are on the crystal's structure and ground state.", "r²SCAN binds monovalent Cu in halides too weakly against divalent Cu and the metal, by 0.3 to 0.5 eV for each Cu atom in our tests against measurement. So it makes the real CuCl, CuBr and CuI unstable, and halides with less Cu too stable.", "Without a U, the gap in r²SCAN+rVV10 of a compound with moments on an open d shell can be several times too narrow.", "r²SCAN+rVV10 can choose the wrong magnetic order, or give one to a crystal that really has none."], "caution": "Some of these results are doubtful; see the notes after them.", "structure": {"cell": {"a": 5.934, "b": 6.879, "c": 6.839, "beta": 91.39}, "sites": [["Na", "1a", 0, 0, 0], ["Cu", "2l", 0.5, 0.2528, 0.5], ["Au", "1b", 0, 0.5, 0], ["Cl", "2m", 0.2929, 0, 0.6293], ["Cl", "2n", 0.2805, 0.5, 0.6121], ["Cl", "4o", 0.2456, 0.2733, 0.1371]], "relaxed_in": "r²SCAN+rVV10", "starting_structure": "a calculated one from the Alexandria database"}, "values": {"electron_mass_mₑ": 15, "electron_masses_by_direction_mₑ": {"along b": 6.7, "at 8° from a": 22, "at 8° from the normal to the ab plane": "over 50"}, "electron_density_of_states_mass_mₑ": 14, "effective_density_of_conduction_states_at_300_K_per_cm3": 1.3e+21, "distance_to_the_next_conduction_band_of_its_spin_eV": 0.0, "hole_mass_mₑ": 11, "hole_masses_by_direction_mₑ": {"at 24° from a": 8.5, "along b": 9.2, "at 16° from [101]": 22}, "hole_density_of_states_mass_mₑ": 9.2, "effective_density_of_valence_states_at_300_K_per_cm3": 7e+20, "distance_to_the_next_valence_band_of_its_spin_eV": 0.0}, "ground_state": {"method": "r²SCAN+rVV10", "program": "dft", "energy_above_hull_meV_per_atom": 49, "magnetic_order": "antiferromagnetic"}, "notes_on_the_results": {"notes": ["Electrons: 6.67 mₑ along b, 22.0 at 8° from a and 160 at 8° from the normal to the ab plane, with a harmonic mean of 14.9. Their density-of-states mass, with all bands and valleys, is 14.2 mₑ. At the edge's own wavevector, the next band of its spin lies 0.10 eV higher. Among the states within 0.1 eV of the edge, that vertical distance falls to zero.", "The gap of these bands, 1.23 eV, is well under HSE06's, 2.52, but HSE06 can overstate the gaps of such compounds, so either may be the nearer.", "The magnetic cell is twice as large as the crystal's primitive cell. That folds the bands, so the next band can be the same one, brought from another wavevector.", "The remaining notes are on the crystal's structure and ground state.", "The crystal's strongest bonds, judged by their lengths, formed layers before its relaxation, and now form a three-dimensional network."], "on_the_method": {"known_error": "We have no test on magnets or on bands as narrow as its electrons' and holes', whose masses depend strongly on the functional, and whose real carriers often hop as small polarons."}}, "run_times": {"this_property": ["r²SCAN+rVV10 single point with band energies, 8 runs (24 atoms, 72 k-points, spin-polarised): from 18 s (bands at 32 k-points) to 3.8 min (bands at 160 k-points) on 16 vCPUs, summing to 20 min.", "BoltzTraP2, band interpolation and Boltzmann transport (24 atoms, 22 bands, 481 irreducible k-points): 6 s on 4 vCPUs (Intel Xeon).", "Together these used 5.3 vCPU-hours."]}}